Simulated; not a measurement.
{"formula": "LaCo2Ni3", "space_group": "Pmma", "property": "Bader charges", "method": {"name": "r²SCAN, with Bader's analysis of the density", "program": "our DFT code", "known_error": "In our tests on over 100 crystals, our DFT code's and VASP's mean charges of an element differed by 0.01 e in the median, and by about 0.3 e at most, in perchlorates, where our DFT code's match a calculation with all the electrons."}, "notes": ["A Bader charge is not an oxidation state: in a salt it's usually smaller, and in an alloy it also counts how the atoms share the space.", "Our own script averages the atoms' charges, and gives any maximum of the density on a bond between two like atoms of a non-metal or metalloid to those atoms.", "Electrons between the atoms, as in an electride, count as an atom's unless the density has a maximum there.", "The remaining notes are on the crystal's structure and ground state.", "r²SCAN puts the magnetic metals Cr, Fe and Co too low in energy beside many of their compounds, so one that has been made can seem unstable, most of all where that element is among its competing phases.", "r²SCAN can give a metal moments that are too large, or that the real one lacks, and can choose the wrong order."], "caution": "The crystal's structure or ground state is in some doubt; see the notes after the results.", "values": {"mean_charges_e": {"La": 1.41, "Co": -0.13, "Ni": -0.38}, "mean_basin_volumes_Å3": {"La": 19.5, "Co": 12.6, "Ni": 13.9}}, "structure": {"cell": {"a": 8.65, "b": 3.959, "c": 5.039}, "sites": [["La", "2e", 0.25, 0, 0.2114], ["Co", "4i", 0.087, 0, 0.7062], ["Ni", "2b", 0, 0.5, 0], ["Ni", "2d", 0, 0.5, 0.5], ["Ni", "2f", 0.25, 0.5, 0.7409]], "relaxed_in": "r²SCAN", "starting_structure": "a calculated one from the Alexandria database"}, "ground_state": {"method": "r²SCAN", "program": "our DFT code", "energy_above_hull_meV_per_atom": 93, "magnetic_order": "ferromagnetic"}, "notes_on_the_results": {"notes": ["The remaining notes are on the crystal's structure and ground state.", "The crystal's relaxation began in space group P6/mmm with 6 atoms in the primitive cell, and didn't keep that symmetry.", "Another structure of this formula, one built by analogy with a form of LaNi₃Rh₂, in space group Cmmm, lies 42 meV per atom below the crystal."]}, "run_times": {"this_property": ["Our DFT code, r²SCAN single point with Bader charges (24 atoms, 468 k-points, spin-polarised): 2.8 min on 16 vCPUs (AMD EPYC)."]}}